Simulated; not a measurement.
{"formula": "CeSi", "space_group": "Pnma", "property": "magnetic ground state among collinear orders", "method": {"name": "r²SCAN", "program": "dft", "known_error": "On compounds of Ce, Yb and the actinides in our tests, it told rightly whether a magnet has a net moment or is an antiferromagnet in 29 of 41, and gave moments to 30 of 43 that have no magnetic order."}, "notes": ["The moments are spins alone, and a site's is that within a sphere whose radius is about 0.4 of its atom's shortest bond.", "The polarisation is averaged over about 0.1 eV.", "A real form can lie above another if it is made at high pressure or temperature. DFT can also misrank two forms, as r²SCAN puts rutile above anatase, and hcp Co above bcc.", "r²SCAN leaves the 4f electron of trivalent Ce at the Fermi level, which can make an insulator a metal. A partly filled 4f shell has several states in r²SCAN, and a calculation can end in one that is up to 0.1 eV per atom above the lowest.", "r²SCAN can give a metal moments that are too large, or that the real one lacks, and can choose the wrong order.", "The moment on Ce is the spin alone, without the orbital moment, which opposes the spin and is usually larger."], "caution": "Some of these results are doubtful; see the notes after them.", "values": {"magnetic_order": "ferromagnetic", "kind_of_order_is_decided_in_this_method": false, "net_moment_μB_per_formula_unit": 1.46, "magnetisation_T": 0.35, "site_moments_μB": {"Ce": 1.09}, "spin_polarisation_at_fermi_level_percent": 16, "list_of_orders": [{"order": "spins opposed in half of the Ce–Ce pairs at 3.76 Å, none at 3.83 Å and half at 4.44 Å", "energy_meV_per_magnetic_atom": -2.0}, {"order": "parallel spins", "energy_meV_per_magnetic_atom": 0}, {"order": "spins opposed in half of the Ce–Ce pairs at 3.76 Å, 1/4 at 3.83 Å and 1/4 at 4.44 Å", "energy_meV_per_magnetic_atom": 2.3}, {"order": "spins opposed in half of the Ce–Ce pairs at 3.76 Å, half at 3.83 Å and none at 4.44 Å", "energy_meV_per_magnetic_atom": 9.7}, {"order": "spins opposed in all of the Ce–Ce pairs at 3.76 Å, none at 3.83 Å and all at 4.44 Å", "energy_meV_per_magnetic_atom": 17.0}]}, "measured": ["The measured magnetic order is antiferromagnetic, in a commensurate pattern, at low temperature (quoted by Dorsch et al., Inorganic Chemistry, 2026).", "A real order can be non-collinear, or repeat over a longer distance than any of the few arrangements that are calculated.", "Measured: saturation moment per atom 0.875 μB (orthorhombic FeB-type, single crystal)."], "structure": {"cell": {"a": 8.281, "b": 3.962, "c": 5.962}, "sites": [["Ce", "4c", 0.1795, 0.25, 0.1147], ["Si", "4c", 0.0334, 0.25, 0.6149]], "relaxed_in": "r²SCAN", "starting_structure": "a measured one from the Crystallography Open Database"}, "ground_state": {"method": "r²SCAN", "program": "dft", "energy_above_hull_meV_per_atom": 11}, "notes_on_the_results": {"notes": ["By their coarse meshes of k-points, the list's energies can be several meV off.", "The crystal lies 11 meV per atom above another structure of this formula, one built by analogy with a form of LaSi, in space group Cmcm.", "The magnetic order is undecided, since the lowest states are too close to rank with confidence. One of them has opposed spins and no net moment, and the values are for another.", "No state is clearly lower than this one, of those found from 15 collinear starts. The list's distances and energies, per Ce, are from rougher runs with fewer k-points, on the structure relaxed from parallel spins. With the two compared states relaxed and with the full k-points, the lowest of them lies 1.9 meV per Ce below this state, which is too little to count. The list leaves out further states, from +12.4 up."]}}